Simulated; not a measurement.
{"step": "Ru(cyclo[CCH2CH2CHCHCH2CH2CH])(CO)3* → Ru(CO)3* + cyclo[CCH2CH2CHCHCH2CH2CH]*", "face": "Ru(0001)", "about": "Part of a network of reactions for the thermal atomic layer deposition of Ru on itself. The slab was cut from the crystal at rev-vdW-DF2's lattice (a = 2.711, c = 4.276 Å), and is 6.4 Å thick, with its lowest 50% of atoms held. In rev-vdW-DF2's tests of this slab with Cl, CO and an adatom, a finer k-mesh than the energies' moved an energy of adsorption by up to 0.01 eV (0.5%), a wider cell (where the site was the same) by 0.01 eV (0.6%), and more held layers by 0.07 eV (3.3%), where the percentages are of those energies' mean size.", "method": "Plane-wave PAW DFT in our DFT code. rev-vdW-DF2 made the structures and vibrations, from starts that learned potentials proposed, and r²SCAN+rVV10, optB88-vdW and RPBE are single points on those structures. optB88-vdW is close kin to rev-vdW-DF2, so their agreement shows little, and RPBE has no dispersion, so it binds large fragments too weakly. A star marks what is adsorbed. Each fragment is alone in its cell on a clean face, where a film that grows is crowded and rough. Energies are electronic, with no zero-point energy unless they say so. The slab is Ru100, with its lowest 50 atoms held, in a cell of 1.59 nm² by 25 Å, with a dipole correction. Its k-mesh is 2×2 shifted for structures and 3×3 shifted for energies, which are extrapolated from a Gaussian smearing of 0.2 eV. Each energy had a search for lower electronic states. rev-vdW-DF2's also tested for a magnet, and the other methods have spin only where it found one. Wavenumbers are with the slab held still, so by the reduced mass the stretch of a bond to one of its atoms is too low, by up to about half where that atom is much the lighter. Reactants and products are each at their lowest found, and apart, from runs that aren't among those timed here. Atoms count as bonded within 1.22 times the sum of their covalent radii plus 0.1 Å, and hollows of different stacking aren't told apart.", "search": "The learned potential PET-MAD began 32 scans, and refined the lowest, which it also tried at 24 other places. Another learned potential climbed from 32 copies of the lowest tops. DFT tried 1 of the lowest paths, and a lower one may exist. Moves between sites and conformers are taken to be faster than the step. One calculator jumped between all these structures, which is the likely cause of any warning on its trajectory's energy.", "known_errors": ["Against 15 barriers of small molecules on Ru, Rh, Ir and NiAl, derived from measurements (three are those of functionals that match molecular beams, one of them RPBE), the mean absolute error was 0.41 eV (46% of the mean size) in rev-vdW-DF2, 0.50 (55%) in r²SCAN+rVV10, 0.35 (39%) in optB88-vdW and 0.16 (18%) in RPBE. On average rev-vdW-DF2 put the 7 from the gas 0.56 eV (77%) too low, the 5 splittings on the surface 0.29 eV (31%) too low and the 3 recombinations 0.28 eV (22%) too high. In rev-vdW-DF2, 29 differences between them of over 0.2 eV (0.87 on average) were 58% off, and 86% had the right sign. So rev-vdW-DF2 missed our pass mark (0.2 eV and 25%, with differences under 50% off and 85% right in sign). RPBE met it. Trends between faces are barely tested. No measured case had a halogen, a precursor or a large ligand, or was on Mo or a silicide.", "In all 26 whole reactions that were checked against tabulated enthalpies (of metal halides, carbonyls and RuO₄), all four methods put the way from the gaseous precursor to the film too far uphill, by a mean 1.6 to 1.9 eV a molecule (47% to 57% of the mean size). Their spread doesn't show this error, and how it's shared among the steps is unknown.", "A random 162 steps were searched again on PET-MAD alone, about three times as hard and from another seed. In rev-vdW-DF2 its top was over 0.1 eV lower (about 14% of a typical barrier) in 24, and that much higher in 11. Only 10 of the lower ones were converged saddles that lead to the products, and those were at most 0.5 eV lower.", "As a test of the program alone, VASP made r²SCAN+rVV10 single points on the same structures for 1099 steps of smaller fragments without spin. Its barriers differed from our DFT code's by a mean 0.004 eV (0.6% of their mean size), and by at most 0.03."], "outcome": "The top is a saddle that was converged on DFT's forces, with a negative curvature along its mode. DFT relaxations from its two sides gave the structures before and after it. Those could stop at 0.05 eV/Å, so either may be a shelf and no true minimum. The saddle's mode hardly changes the reacting Ru–C distance, so it's mainly another motion, such as a turn, a slide or an approach to the slab.", "top_above_the_reactants_eV": {"rev-vdW-DF2": 0.05, "r²SCAN+rVV10": 0.06, "optB88-vdW": 0.05, "RPBE": 0.05, "range": "0.01 eV, of values near zero (0.01 eV without RPBE)"}, "reaction_energy_eV": {"rev-vdW-DF2": -0.38, "r²SCAN+rVV10": -0.48, "optB88-vdW": -0.3, "RPBE": -0.45, "range": "0.18 eV, 45% of their mean size (0.18 eV without RPBE)", "signs": "agree"}, "rates": {"about": "By transition-state theory, at kT/h over the highest in free energy of the top and the two sides, with no tunnelling, diffusion or count of equivalent paths. Where two fragments meet, a constant is per site, and is to be multiplied by both coverages. The adsorbate's atoms vibrate harmonically on a rigid slab, with imaginary modes and those under 50 cm⁻¹ raised to that, which understates the entropy of what is loosely bound.", "°C": [200, 300, 400], "forward": {"rev-vdW-DF2_zero_point_change_to_the_top_eV": -0.01, "rev-vdW-DF2_prefactor_over_the_top_at_300_°C_per_s": "1.8e+12", "log10_rate_constant_per_s": {"rev-vdW-DF2": [11.8, 11.9, 12.0], "r²SCAN+rVV10": [11.7, 11.8, 11.9], "optB88-vdW": [11.9, 12.0, 12.0], "RPBE": [11.9, 12.0, 12.0], "range": [0.2, 0.2, 0.1], "range_without_RPBE": [0.2, 0.2, 0.1]}}, "backward": {"rev-vdW-DF2_zero_point_change_to_the_top_eV": 0.02, "rev-vdW-DF2_prefactor_over_the_top_at_300_°C_per_s": "5.1e+12", "log10_rate_constant_per_s": {"rev-vdW-DF2": [7.9, 8.8, 9.4], "r²SCAN+rVV10": [6.8, 7.8, 8.6], "optB88-vdW": [8.8, 9.5, 10.0], "RPBE": [7.2, 8.2, 8.9], "range": [2.0, 1.7, 1.4], "range_without_RPBE": [2.0, 1.7, 1.4]}}}, "in_rev-vdW-DF2": {"apart": {"Ru(cyclo[CCH2CH2CHCHCH2CH2CH])(CO)3*": "Ru to 3 Ru; C to 1 Ru (×2); C to 2 Ru (×3); H to 1 Ru (×3); C to 3 Ru", "Ru(CO)3*": "Ru to 3 Ru; C to 3 Ru; C to 1 Ru (×2)", "cyclo[CCH2CH2CHCHCH2CH2CH]*": "C to 2 Ru (×4); H to 1 Ru (×3)"}, "along_the_path": {"before": {"eV_against_the_top_on_the_structures_mesh": -0.05, "parting_Ru1–C2_Å": 2.14, "bonded": "Ru to 3 Ru; C to 1 Ru (×2); C to 2 Ru (×3); H to 1 Ru (×3); C to 3 Ru"}, "top": {"eV_against_the_top_on_the_structures_mesh": 0.0, "parting_Ru1–C2_Å": 2.17, "bonded": "Ru to 3 Ru; C to 1 Ru (×2); C to 2 Ru (×3); H to 1 Ru (×3); C to 3 Ru"}, "after": {"eV_against_the_top_on_the_structures_mesh": -0.34, "parting_Ru1–C2_Å": 3.04, "bonded": "Ru to 3 Ru; C to 2 Ru (×4); H to 1 Ru (×3); C to 3 Ru; C to 1 Ru"}}, "at_the_top": {"bonds_to_the_slab_Å": {"Ru1–Ru(s)": [2.61, 2.69, 2.74], "C2–Ru(s)": [2.11], "C3–Ru(s)": [2.27, 2.36], "H4–Ru(s)": [1.81], "C11–Ru(s)": [2.16, 2.35], "H12–Ru(s)": [1.91], "C13–Ru(s)": [2.17, 2.41], "H14–Ru(s)": [1.91], "C23–Ru(s)": [2.05, 2.08, 2.1], "C25–Ru(s)": [2.11]}, "own_bonds_Å": {"Ru1–C2": 2.17, "C2–C3": 1.46, "C3–H4": 1.17, "C3–C5": 1.54, "C5–C8": 1.53, "C8–C11": 1.51, "C11–H12": 1.16, "C11–C13": 1.46, "C13–H14": 1.16, "C13–C15": 1.53, "C2–C18": 1.53, "C15–C18": 1.56, "Ru1–C21": 1.93, "C21–O22": 1.15, "Ru1–O24": 2.29, "C23–O24": 1.25, "Ru1–C25": 1.95, "C25–O26": 1.2}, "bader_charge_e": -1.23, "bader_charges_e": {"Ru1": 0.64, "C2": -0.26, "C3": -0.19, "C5": 0.05, "C8": 0.05, "C11": -0.19, "C13": -0.19, "C15": 0.04, "C18": 0.03, "C21": 0.92, "O22": -1.09, "C23": 0.39, "O24": -1.07, "C25": 0.7, "O26": -1.12}, "work_function_eV": {"clean": 5.29, "with_it": 4.86}, "d_band_centre_of_the_bonded_atoms_when_clean_eV": -1.46, "largest_move_of_a_slab_atom_Å": 0.37, "wavenumbers_cm-1": "56i 50 83 91 95 112 127 145 156 176 180 185 207 226 246 252 264 286 319 327 335 355 382 398 404 412 442 454 461 495 497 526 644 678 755 776 799 820 844 903 941 955 986 1003 1017 1053 1129 1134 1169 1177 1202 1209 1246 1272 1283 1303 1312 1341 1366 1395 1409 1416 1419 1443 1524 1696 1965 2148 2268 2277 2846 2900 2906 2921 2949 2952 2971 2992", "structure_Å": "Ru1 0.00 0.00 2.20; C2 -2.08 -0.61 2.08; C3 -3.14 0.40 2.01; H4 -2.68 1.45 1.78; C5 -4.03 0.70 3.23; H6 -3.65 0.12 4.09; H7 -3.92 1.76 3.50; C8 -5.50 0.39 2.97; H9 -6.01 1.28 2.54; H10 -6.03 0.17 3.92; C11 -5.66 -0.76 2.00; H12 -6.79 -1.02 1.91; C13 -4.85 -1.98 2.02; H14 -5.54 -2.91 1.91; C15 -3.83 -2.32 3.11; H16 -3.78 -3.42 3.18; H17 -4.25 -1.99 4.07; C18 -2.36 -1.81 2.98; H19 -1.72 -2.65 2.66; H20 -2.00 -1.56 4.00; C21 0.75 0.42 3.92; O22 1.21 0.72 4.94; C23 1.20 -2.30 1.37; O24 0.82 -2.11 2.54; C25 -0.45 1.89 2.13; O26 -0.76 2.87 2.74; Ru(s) 1.22 -0.73 0.01; Ru(s) -0.12 1.62 0.06; Ru(s) -1.51 -0.79 0.05; Ru(s) -4.24 -0.71 0.37; Ru(s) -2.89 1.60 -0.01; Ru(s) -6.93 -0.75 0.02; Ru(s) -5.53 -3.12 0.02; Ru(s) 2.60 -3.11 0.11; Ru(s) -0.18 -3.15 0.03"}}, "notes": ["Whatever has over nine atoms other than H is in a wider cell than the rest. Each energy is taken against its own cell's clean slab."], "doubts": ["Some of these results are doubtful; see the notes after them."], "notes_on_the_results": {"doubts": ["Ru(cyclo[CCH2CH2CHCHCH2CH2CH])(CO)3* has a ligand that touches its Ru only by another atom than the usual C, which is 2.72 Å away.", "Ru(cyclo[CCH2CH2CHCHCH2CH2CH])(CO)3* has a ring that lies on the slab, and holds its Ru by only one carbon, so it's well on the way to splitting.", "Ru(CO)3* has a ligand that touches its Ru only by another atom than the usual C, which is 2.60 Å away."]}, "run_times": ["a search for a fragment's poses with the learned potential PET-MAD (126 atoms): 1,737 s on 16 vCPUs (Intel Xeon).", "a search for a step's saddles with the learned potential PET-MAD (126 atoms): 3,083 s on 16 vCPUs (Intel Xeon).", "rev-vdW-DF2 search for a saddle and its ends in our DFT code, with the learned potential PET-MAD choosing the steps (126 atoms): 3,391 s on 16 vCPUs (Intel Xeon).", "rev-vdW-DF2 relaxation of a slab in our DFT code (100 atoms): 82 s on 16 vCPUs (AMD EPYC).", "rev-vdW-DF2 single point on a slab in our DFT code, with a search for lower electronic states, 3 runs (100 to 126 atoms): 47 to 4,701 s each on 16 vCPUs (AMD EPYC, Intel Xeon).", "r²SCAN+rVV10 single point on a slab in our DFT code, with a search for lower electronic states, 2 runs (100 to 126 atoms): 266 to 461 s each on 16 vCPUs (AMD EPYC).", "optB88-vdW single point on a slab in our DFT code, with a search for lower electronic states, 2 runs (100 to 126 atoms): 78 to 258 s each on 16 vCPUs (AMD EPYC, Intel Xeon).", "RPBE single point on a slab in our DFT code, with a search for lower electronic states, 2 runs (100 to 126 atoms): 54 to 212 s each on 16 vCPUs (AMD EPYC, Intel Xeon).", "searches for saddles and their ends with a learned potential, and not DFT (126 atoms): 23 s on one shared H100.", "rev-vdW-DF2 force constants of an adsorbate by finite differences in our DFT code, 5 runs (126 atoms): 1,182 to 3,949 s each on 16 vCPUs (AMD EPYC, Intel Xeon)."]}